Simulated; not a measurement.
{"formula": "ScSb3Te6", "space_group": "R-3m", "property": "point defect", "of": {"defect": "interstitial Sc"}, "method": {"name": "HSE06 supercell at one k-point, with the atoms relaxed from where r²SCAN+rVV10 left them after a search in PBEsol, and corrected for its size, with r²SCAN+rVV10's changes of energy in a larger supercell of 120 atoms", "program": "VASP 6.6.1, with our DFT code for the band gap and the permittivities, and pydefect 0.10.1 for the correction", "known_error": "This sort of defect wasn't checked systematically, but donors' levels deeper than 0.1 eV were 0.3 eV from measured ones on average, and anion vacancies' 0.5 eV; those tests had no larger supercell and no relaxation in the hybrid."}, "notes": ["Charges from +3 to +1 were calculated, in a supercell of 60 atoms whose images lie 11.5 Å apart. There, at one mean-value k-point, away from Γ, VASP relaxed 23 defect structures with PBEsol, and then, with r²SCAN+rVV10, the best at each charge that the defect held. A relaxation stops, often at its first step in the second functional, once it is predicted to gain under 4 meV more in the first or 8 meV in the second, and that gain is counted. One that runs out of steps may have up to 50 meV left. The size correction (after Kumagai and Oba) uses a static permittivity of 17 to 76 by axis.", "Each charge's spin was chosen in PBEsol, at a k-point that splits degenerate levels, so a higher one may be the true one. Only its likeliest places were calculated, so a lower one may have been missed. Only the nearest neighbours are listed, so longer bonds may be left out.", "The remaining notes are on the crystal's structure and ground state.", "Without spin–orbit coupling, a narrow gap in r²SCAN+rVV10 of a compound of Sb, Te, Hg or Tl can be too wide as well as too narrow."], "caution": "Some of these results are doubtful; see the notes after them.", "structure": {"cell": {"a": 8.486, "c": 31.159}, "sites": [["Sc", "6c", 0, 0, 0.3897], ["Sb", "18h", 0.166, 0.834, 0.9348], ["Te", "3a", 0, 0, 0], ["Te", "6c", 0, 0, 0.2133], ["Te", "9e", 0.5, 0, 0], ["Te", "18h", 0.1575, 0.8425, 0.5524]], "relaxed_in": "r²SCAN+rVV10", "starting_structure": "an ordered model of a disordered alloy, made by putting other elements into a structure from the Materials Project or the Crystallography Open Database and relaxing it with the learned potential PET-OMat"}, "values": {"host_band_gap_eV": 1.02, "stable_charges": [3, 2, 1, 0], "further_charges_may_be_stable": true, "transition_levels": [{"charges": "+3/+2", "above_valence_band_eV": null, "below_conduction_band_eV": null}, {"charges": "+2/+1", "above_valence_band_eV": null, "below_conduction_band_eV": null}, {"charges": "+1/0", "above_valence_band_eV": null, "below_conduction_band_eV": null}]}, "ground_state": {"method": "r²SCAN+rVV10", "program": "our DFT code", "energy_above_hull_meV_per_atom": 8, "magnetic_order": "none"}, "notes_on_the_results": {"notes": ["VASP then relaxed the perfect cell and three of the defect's structures in HSE06, on the same lattice but without dispersion forces. The perfect cell's atoms moved by up to 0.07 Å, which gained 0.12 eV, and the defect's structures were given the same moves beforehand. The valence-band top is the perfect cell's highest level, moved by r²SCAN's step from its k-point to the true top. The gap of 1.02 eV is HSE06's by our DFT code on r²SCAN's structure, plus the 0.04 eV by which relaxing widened it at the cell's k-point. These values leave out spin–orbit coupling, which narrows the ground state's gap by 0.08 eV.", "A carrier is widely spread in the hybrid. In so small a cell its exchange with itself and the size correction then make its level too deep, so that isn't settled.", "With r²SCAN+rVV10, VASP also relaxed the states that are stable or nearly so in a larger supercell, of 120 atoms whose images lie 16.6 Å apart, and corrected them likewise. That changed their energies by +0.06 eV at +3, +0.14 eV at +2 and +0.19 eV at +1. HSE06 wasn't run in that cell, and its energies at those charges are given the same changes.", "As the Fermi level rises through the gap, the defect's charge goes from +3 to +2, then +1, then 0. (+3/+2) isn't settled, and came out 0.80 eV above the valence-band top and 0.22 eV below the conduction-band bottom. (+2/+1) isn't settled, and came out 0.91 eV above the valence-band top and 0.11 eV below the conduction-band bottom. (+1/0) is shallow: no supercell had that charge, and a hydrogen-like model with a calculated band mass of 0.54 free-electron masses binds it by under 0.01 eV. No negative state was found to be stable in the gap.", "Counting from the valence-band top, the study from r²SCAN+rVV10's energies, in HSE06's gap of 0.98 eV on r²SCAN's structure, has (+3/+2) at 0.87 eV; (+2/+1) at 0.98 eV; (+1/0) shallow, under 0.01 eV from the conduction-band bottom by a hydrogen-like model.", "At a charge of +3, it has 6 Te at 2.90 Å. At a charge of +2, with one unpaired electron and 61% of the atoms' spin on one Sc and four Sb, it has 6 Te at 2.90 Å and 2 Sc at 3.51 Å. At a charge of +1, it has 6 Te at 2.88 to 2.92 Å and 2 Sc at 3.49 Å.", "The defect's own relaxation in HSE06 gained 0.03 eV at +3, 0.03 eV at +2 and 0.04 eV at +1. At a charge of +1 a carrier has a wide orbital, which in so small a cell gains up to 0.07 eV too much by exchange with itself, so it may be bound that much less.", "The following capture's numbers are only for information, and aren't settled, since its level isn't. At a charge of +2 the defect can capture a hole from the valence-band top, which frees 0.80 eV. The atoms then move, by 1.8 amu^½ Å in mass-weighted distance, and give 0.09 eV to phonons, so the emission peaks at 0.72 eV. Of that relaxation, 0.05 eV is the correction for the cell's size, mostly for the ions' polarisation beyond it. The motion and its forces are only those within the cell. They relax too little within the cell for the phonons' energy to be told from noise, but by a classical estimate the band is 0.16 eV wide at half its height at 300 K. As it came, that energy is 18 meV, for a Huang–Rhys factor of 4.8, which is only for information. The two states' parabolas cross 1.5 eV up, which is the classical barrier to capture without light. Any error in HSE06's gap passes into these energies.", "Where Sc has a partly filled d or f shell, its levels are less sure, since its starting structures and spins are r²SCAN's, and a hybrid too can misplace such a shell. No run was made at a charge of 0, so a deeper state there isn't ruled out. No run was made at a negative charge, since the search stops where PBEsol shows no level of the defect's own for more electrons, so such a state isn't ruled out."]}, "run_times": {"this_property": ["Our DFT code, r²SCAN single point (20 atoms, 16 k-points): 10 s on 4 vCPUs (AMD EPYC).", "Our DFT code, r²SCAN single point (20 atoms, 108 k-points): 12 s on 16 vCPUs (AMD EPYC).", "Our DFT code, r²SCAN single point with band energies, 2 runs (20 atoms, 49 k-points): 12 s (bands at 19 k-points) and 15 s (bands at 39 k-points) on 16 vCPUs (AMD EPYC).", "Our DFT code, r²SCAN single point with band energies (20 atoms, 36 k-points, bands at 4 k-points): 14 s on 4 vCPUs (AMD EPYC).", "Our DFT code, HSE06 single point with band energies (20 atoms, 25 k-points, bands at 4 k-points): 2.4 min on 32 vCPUs (AMD EPYC).", "Our DFT code, r²SCAN DFPT Γ-point phonons, permittivity and Born charges with their ground state (20 atoms, 49 k-points, 196-point k-mesh for the density and further k-points of its own for the field's response): 9.3 min on 16 vCPUs (AMD EPYC).", "pydefect, finite-size charge corrections, 34 runs: 2 to 3 s each on 4 vCPUs (AMD EPYC), summing to 87 s.", "Its runs, timed or not, include those on the perfect crystal, and the semilocal search for the defect's structures."]}}